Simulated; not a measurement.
{"formula": "BaCuO2", "space_group": "Cmcm", "property": "phonon spectrum", "method": {"name": "harmonic phonons by finite displacements in r²SCAN", "program": "The DFT code for the forces and phonopy 4.13 for the interpolation, with our own scripts for the force constants and sums", "known_error": "In our tests of r²SCAN on magnetic insulators, mostly with a U, the highest optical frequency at Γ, without any longitudinal shift, was typically 1% from the measured one and at worst 35% (17 crystals), and the entropy, which lacks the spins' part, up to 22% too low (4)."}, "notes": ["The force constants are from frozen waves at 14 distinct wavevectors, on a superlattice that is at least 11 Å across.", "Its magnetic state has less symmetry than its space group, as has any distortion that comes with it, which can split modes, and where it makes two kinds of one named point, the softer is listed.", "The LO–TO splitting is from Born charges and ε∞ found by perturbation theory with PBEsol+U, on the crystal as relaxed in PBEsol+U, with a U of 7 eV on Cu, so the longitudinal modes and the highest frequency are less sure than the rest.", "The optical frequencies at Γ are without the shift of the longitudinal modes.", "The sums over the modes are given whether or not the crystal survives to each temperature, and leave out anharmonicity, thermal expansion and the spins' part.", "An instability between the calculated wavevectors could be missed, as could a weak one to a uniform strain.", "The Debye temperature is that of a Debye spectrum with the same mean frequency, and can lie far from the usual one, which rests on the sound waves.", "Wavevectors q are in the reciprocal axes of the conventional cell. After ≡ comes the shortest equivalent one.", "The remaining notes are on the crystal's structure and ground state.", "r²SCAN can choose the wrong magnetic order, or give one to a crystal that really has none."], "caution": "Some of these results are doubtful; see the notes after them.", "structure": {"cell": {"a": 3.963, "b": 16.542, "c": 4.019}, "sites": [["Ba", "4c", 0, 0.1644, 0.25], ["Cu", "4c", 0, 0.4391, 0.25], ["O", "4c", 0, 0.3249, 0.25], ["O", "4c", 0, 0.5525, 0.25]], "relaxed_in": "r²SCAN", "starting_structure": "a calculated one from the Materials Project"}, "values": {"has_imaginary_modes": false, "highest_frequency_cm-1": 633, "optical_frequencies_at_gamma_cm-1": [68, 82, 114, 128, 131, 136, 155, 162, 193, 210, 238, 242, 275, 282, 302, 400, 487, 500, 526, 558, 576], "highest_longitudinal_frequency_at_gamma_cm-1": 626, "frequencies_at_zone_boundary_cm-1": {"q = (1, 0, 0) ≡ (0, 1, 0)": [30, 49, 50, 60, 103, 109, 118, 129, 130, 166, 178, 191, 204, 238, 258, 279, 280, 302, 399, 486, 501, 538, 591, 629], "q = (1/2, 1/2, 0)": [68, 80, 80, 86, 92, 94, 137, 138, 163, 168, 195, 241, 252, 255, 301, 302, 321, 354, 399, 486, 502, 503, 561, 564], "q = (0, 0, 1/2)": [74, 74, 91, 92, 129, 130, 138, 138, 177, 177, 196, 196, 249, 255, 260, 261, 294, 298, 365, 369, 508, 509, 556, 556], "q = (1, 0, 1/2) ≡ (0, 1, 1/2)": [74, 74, 90, 90, 128, 129, 133, 134, 178, 178, 205, 205, 249, 256, 257, 258, 307, 311, 353, 354, 490, 493, 575, 576], "q = (1/2, 1/2, 1/2)": [88, 88, 99, 99, 126, 126, 137, 137, 169, 169, 207, 207, 238, 243, 265, 267, 277, 281, 333, 336, 491, 493, 552, 552]}, "dispersion_cm-1": {"(ζ, 0, 0)": {"ζ = 0": [0, 0, 0, 68, 82, 114, 129, 136, 147, 155, 193, 210, 214, 238, 242, 275, 282, 382, 400, 487, 500, 526, 558, 576], "ζ = 1/4*": [26, 49, 80, 81, 91, 109, 118, 141, 163, 163, 195, 239, 242, 250, 263, 280, 288, 378, 404, 492, 492, 516, 562, 563], "ζ = 1/2": [71, 80, 80, 84, 92, 94, 130, 146, 161, 169, 195, 241, 252, 256, 301, 302, 317, 357, 399, 486, 502, 503, 561, 564], "ζ = 3/4*": [62, 64, 68, 70, 107, 112, 122, 142, 143, 165, 193, 221, 246, 254, 282, 285, 289, 328, 405, 491, 498, 503, 572, 599], "ζ = 1": [30, 49, 50, 60, 103, 109, 118, 129, 130, 166, 178, 191, 204, 238, 258, 279, 280, 302, 399, 486, 501, 538, 591, 629]}, "(0, ζ, 0)": {"ζ = 0": [0, 0, 0, 68, 82, 114, 129, 131, 136, 162, 189, 193, 210, 238, 242, 275, 282, 302, 400, 487, 526, 541, 558, 626], "ζ = 1/4*": [9, 15, 29, 66, 80, 115, 128, 131, 136, 164, 185, 192, 209, 238, 245, 275, 282, 302, 400, 487, 521, 540, 566, 629], "ζ = 1/2": [18, 29, 57, 60, 75, 117, 128, 131, 133, 170, 176, 192, 208, 238, 251, 276, 281, 302, 399, 487, 512, 539, 578, 633], "ζ = 3/4*": [26, 42, 53, 67, 83, 118, 123, 128, 130, 169, 176, 192, 205, 238, 256, 278, 281, 302, 399, 487, 504, 538, 587, 632], "ζ = 1": [30, 49, 50, 60, 103, 109, 118, 129, 130, 166, 178, 191, 204, 238, 258, 279, 280, 302, 399, 486, 501, 538, 591, 629]}, "(0, 0, ζ)": {"ζ = 0": [0, 0, 0, 68, 82, 126, 129, 131, 136, 155, 162, 193, 210, 238, 242, 282, 296, 302, 455, 487, 500, 526, 558, 576], "ζ = 1/8*": [20, 36, 54, 72, 87, 116, 130, 132, 147, 154, 166, 204, 213, 231, 241, 291, 297, 300, 433, 461, 509, 526, 558, 574], "ζ = 1/4*": [40, 67, 78, 92, 99, 111, 134, 135, 156, 163, 177, 215, 224, 225, 239, 294, 297, 309, 397, 422, 512, 517, 559, 565], "ζ = 3/8*": [59, 81, 84, 95, 117, 127, 137, 138, 164, 181, 188, 203, 236, 240, 248, 281, 293, 312, 371, 385, 509, 511, 557, 558], "ζ = 1/2": [74, 74, 91, 92, 129, 130, 138, 138, 177, 177, 196, 196, 249, 255, 260, 261, 294, 298, 365, 369, 508, 509, 556, 556]}}, "density_of_states": {"bin_width_cm-1": 40, "percent_of_modes": [1, 7, 15, 15, 7, 10, 9, 10, 4, 3, 2, 1, 8, 4, 5, 0]}, "mean_frequency_cm-1": 255, "mean_frequency_by_element_cm-1": {"Ba": 106, "Cu": 218, "O": 348}, "debye_temperature_of_the_mean_frequency_K": 489, "widest_gap_cm-1": 7, "branch_groups": [{"branches": 22, "range_cm-1": [0, 541], "kinetic_energy_percent": {"O": 47, "Ba": 27, "Cu": 25}}, {"branches": 2, "range_cm-1": [548, 633], "kinetic_energy_percent": {"O": 79, "Cu": 21}}], "zero_point_energy_meV_per_atom": 47.4, "vibrational_free_energy_meV_per_atom": {"50 K": 47, "100 K": 44, "200 K": 30, "298 K": 7, "600 K": -105, "1000 K": -310}, "vibrational_entropy_J_per_K_mol_atoms": {"50 K": 2.5, "100 K": 8.2, "200 K": 18.8, "298 K": 26.8, "600 K": 42.9, "1000 K": 55.3}, "isochoric_heat_capacity_J_per_K_mol_atoms": {"50 K": 5.2, "100 K": 11.7, "200 K": 18.6, "298 K": 21.4, "600 K": 23.9, "1000 K": 24.6}, "isochoric_specific_heat_at_298_K_J_per_g_K": 0.368, "mean_on_site_force_constant_N_per_m": {"Ba": 104, "Cu": 237, "O": 132}, "rms_displacement_along_one_axis_at_298_K_Å": null, "rms_displacement_along_one_axis_at_0_K_Å": null, "rms_displacement_by_axis_at_298_K_Å": null}, "ground_state": {"method": "r²SCAN", "program": "dft", "energy_above_hull_meV_per_atom": 0, "magnetic_order": "antiferromagnetic"}, "notes_on_the_results": {"notes": ["No mode is imaginary at the wavevectors that were calculated. Between them the interpolation dips to 6i cm⁻¹ in a few modes, which is probably its own error.", "The zone's boundary is listed only where a wave doubles the cell. The softest mode there has 65% of its kinetic energy on Ba, 18% on O and 16% on Cu, and moves the atoms mostly along a. O moves furthest.", "The displacements are unsettled and may be far off, and the sums at 50 to 200 K are less sure than the rest, since they rest on the longest waves, which the interpolation makes too soft.", "The forces are those of its calculated antiferromagnetic order at 0 K.", "The dispersion's lines are in the reciprocal axes of the conventional cell, and run from Γ up to the wave that doubles the primitive cell. A point with * is interpolated, which is least sure for the lowest branches, and can make a real mode imaginary. At ζ = 0 the longitudinal modes have their shift for that direction. The moments make some equivalent directions unlike. Each line is only one of those, and its indices don't say which. Here the interpolation may well make the lowest modes too soft.", "The remaining notes are on the crystal's structure and ground state.", "Without a U, the gap in r²SCAN of a compound with moments on an open d shell can be several times too narrow."]}, "run_times": {"this_property": ["r²SCAN single point, 141 runs (spin-polarised): from 22 s (16 atoms, 240 k-points) to 3.4 min (64 atoms, 60 k-points) on 16 vCPUs (AMD EPYC), summing to 4.1 h.", "PBEsol+U single point, 4 runs (16 atoms, spin-polarised): from 6 s (25 k-points, light settings) to 15 s (40 k-points) on 4 vCPUs (AMD EPYC), summing to 41 s.", "PBEsol+U single point (16 atoms, 150 k-points, spin-polarised): 9 s on 16 vCPUs (AMD EPYC).", "PBEsol+U search for the lowest filling of the orbitals, 2 runs (16 atoms, 10 k-points, spin-polarised, light settings): 5 to 8 s each on 4 vCPUs (AMD EPYC).", "PBEsol+U relaxation (16 atoms, 40 k-points, spin-polarised, 6 steps): 11 s on 16 vCPUs (AMD EPYC).", "PBEsol+U single point with band energies, 3 runs (16 atoms, 150 k-points, spin-polarised): from 14 s (bands at 21 k-points) to 22 s (bands at 98 k-points) on 16 vCPUs (AMD EPYC), summing to 58 s.", "PBEsol+U DFPT permittivity and Born charges with their ground state (16 atoms, 80 k-points, 768-point k-mesh for the field's response in a reduced basis, spin-polarised): 9.1 min on 32 vCPUs (Intel Xeon).", "phonopy, phonon spectrum and thermal properties from given force constants (8 atoms): 5 s on 4 vCPUs (Intel Xeon).", "phonopy, phonon density of states from given force constants (8 atoms): 3 s on 4 vCPUs (Intel Xeon).", "phonopy, phonon dispersion from given force constants (8 atoms): 2 s on 4 vCPUs (Intel Xeon).", "Together these used 71 vCPU-hours."]}}